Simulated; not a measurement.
{"formula": "Mg2NF", "space_group": "I4_1/amd", "property": "point defect", "of": {"defect": "interstitial Mg"}, "method": {"name": "DD-RSH-CAM supercell at one k-point, with the atoms held where r²SCAN left them after a search in PBEsol, and corrected for its size", "program": "VASP 6.6.1, with our DFT code for the band gap and the permittivities, and pydefect 0.10.1 for the correction", "known_error": "This sort of defect wasn't checked systematically, but donors' levels deeper than 0.1 eV were 0.4 eV from measured ones on average, and anion vacancies' 0.2 eV."}, "notes": ["Charges from +2 to 0 were calculated, in a supercell of 72 atoms whose images lie 10.1 Å apart. There, at one mean-value k-point, away from Γ, VASP relaxed five defect structures with PBEsol, and then, with r²SCAN, the best at each charge that the defect held. A relaxation stops, often at its first step in the second functional, once it is predicted to gain under 4 meV more in the first or 8 meV in the second, and that gain is counted. One that runs out of steps may have up to 50 meV left. The size correction (after Kumagai and Oba) uses a static permittivity of 9.0 to 12.5 by axis.", "Only its likeliest places were calculated, so a lower one may have been missed. Only the nearest neighbours are listed, so longer bonds may be left out.", "In our tests on seven alkali halides, DD-RSH-CAM's gap was within 0.45 eV of the measured one in five, and 0.8 and 1.3 eV too wide in the two fluorides. So this gap may be too wide, and levels may lie nearer one edge or both than is given.", "The remaining notes are on the crystal's structure and ground state.", "The gap in r²SCAN is typically 20 to 30% too narrow, by our tests."], "caution": "Some of these results are doubtful; see the notes after them.", "structure": {"origin_choice": 2, "cell": {"a": 4.173, "c": 10.054}, "sites": [["Mg", "8e", 0, 0.25, 0.0874], ["N", "4a", 0, 0.75, 0.125], ["F", "4b", 0, 0.25, 0.375]], "relaxed_in": "r²SCAN", "starting_structure": "a calculated one from the Materials Project"}, "values": {"host_band_gap_eV": 4.88, "stable_charges": [2, 0], "further_charges_may_be_stable": true, "transition_levels": [{"charges": "+2/0", "above_valence_band_eV": 4.04, "below_conduction_band_eV": 0.84}]}, "ground_state": {"method": "r²SCAN", "program": "our DFT code", "energy_above_hull_meV_per_atom": 4, "magnetic_order": "none"}, "notes_on_the_results": {"notes": ["VASP then ran DD-RSH-CAM on three of the defect's structures and on the perfect cell, with the atoms held. Those are the states that were stable in r²SCAN or might become so, and the hybrid hasn't tested any other charge. The valence-band top is the perfect cell's highest level, moved by r²SCAN's step from its k-point to the true top, and the gap of 4.9 eV is DD-RSH-CAM's by our DFT code. DD-RSH-CAM's share of exact exchange falls from 100% at short range to 29% at long range, which is the inverse of the crystal's electronic permittivity, and is half way between at 0.4 Å.", "As the Fermi level rises through the gap, the defect's charge goes from +2 to 0. (+2/0) lies 4.04 eV above the valence-band top and 0.84 eV below the conduction-band bottom. It takes more than one electron at once (negative U), and there the charge +1 lies 0.17 eV higher. No negative state was found to be stable in the gap.", "Counting from the valence-band top, the study from r²SCAN's energies, in HSE06's gap of 3.6 eV, has (+2/0) at 3.32 eV. That puts (+2/0) 0.28 eV below HSE06's conduction-band bottom.", "At a charge of +2, it has 2 F at 1.91 Å and 2 N at 2.32 Å. At a charge of 0, it has 2 N at 2.02 Å, 1 F at 2.39 Å and 1 Mg at 2.43 Å, and 2 Mg atoms have moved 0.9 to 1.0 Å away from it.", "No run was made at a negative charge, since the search stops where PBEsol shows no level of the defect's own for more electrons, so such a state isn't ruled out."]}, "run_times": {"this_property": ["Our DFT code, r²SCAN DFPT permittivity and Born charges with their ground state (8 atoms, 200 k-points, further k-points of its own for the field's response): 22 s on 4 vCPUs (AMD EPYC).", "Our DFT code, RPA@r²SCAN dielectric matrix at one q-point with its ground state (8 atoms, 9 k-points, 786 empty bands, 150 eV screening cutoff): 10 s on 4 vCPUs (AMD EPYC).", "Our DFT code, DD-RSH-CAM single point (8 atoms, 147 k-points): 16 s on 16 vCPUs (AMD EPYC).", "Our DFT code, DD-RSH-CAM's screened stand-in single point with band energies (8 atoms, 147 k-points, bands at 2 k-points): 30 s on 16 vCPUs (AMD EPYC).", "Our DFT code, r²SCAN single point (8 atoms, 128 k-points): 5 s on 4 vCPUs (AMD EPYC).", "Our DFT code, HSE06 single point with band energies (8 atoms, 147 k-points, bands at 2 k-points): 20 s on 16 vCPUs (AMD EPYC).", "Our DFT code, r²SCAN single point with band energies (8 atoms, 243 k-points, bands at 4 k-points): 4 s on 4 vCPUs (AMD EPYC).", "Our DFT code, r²SCAN DFPT Γ-point phonons, permittivity and Born charges with their ground state (8 atoms, 200 k-points, further k-points of its own for the field's response): 12 s on 16 vCPUs (AMD EPYC).", "pydefect, finite-size charge corrections, 8 runs: 2 to 3 s each on 4 vCPUs, summing to 22 s.", "Its runs, timed or not, include those on the perfect crystal, and the semilocal search for the defect's structures."]}}